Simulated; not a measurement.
{"formula": "Mg4TeSe2S", "space_group": "P-4m2", "property": "point defect", "of": {"defect": "Mg vacancy", "site": ["Mg", "2g", 0, 0.5, 0.1467]}, "method": {"name": "HSE06 supercell at one k-point, with the atoms held where r²SCAN+rVV10 left them after a search in PBEsol, and corrected for its size", "program": "VASP 6.6.1, with our DFT code for the band gap and the permittivities, and pydefect 0.10.1 for the correction", "known_error": "This sort of defect wasn't checked systematically, but donors' levels deeper than 0.1 eV were 0.3 eV from measured ones on average, and anion vacancies' 0.5 eV; it binds localised holes less deeply than our study in r²SCAN, by up to 2 eV in the widest gaps."}, "notes": ["Charges from +4 to −2 were calculated, in a supercell of 48 atoms whose images lie 9.5 Å apart. There, at one mean-value k-point, away from Γ, VASP relaxed 46 defect structures with PBEsol, and then, with r²SCAN+rVV10, the best at each charge that the defect held. A relaxation stops, often at its first step in the second functional, once it is predicted to gain under 4 meV more in the first or 8 meV in the second, and that gain is counted. One that runs out of steps may have up to 50 meV left. The size correction (after Kumagai and Oba) uses a static permittivity of 6.8 to 6.9 by axis. Of two sites it is on the one that is lowest at a charge of −2, by 0.26 eV in PBEsol. Its other charges were started only there, and on another site its levels may differ.", "The remaining notes are on the crystal's structure and ground state.", "The gap in r²SCAN+rVV10 is typically 20 to 30% too narrow, by our tests."], "caution": "Some of these results are doubtful; see the notes after them.", "structure": {"cell": {"a": 4.259, "c": 11.794}, "sites": [["Mg", "2g", 0, 0.5, 0.1467], ["Mg", "2g", 0, 0.5, 0.6077], ["Te", "1a", 0, 0, 0], ["Se", "2f", 0.5, 0.5, 0.2702], ["S", "1d", 0, 0, 0.5]], "relaxed_in": "r²SCAN+rVV10", "starting_structure": "a calculated one, made by putting other elements into a structure from the Materials Project or the Crystallography Open Database and relaxing it with the learned potential PET-OMat"}, "values": {"host_band_gap_eV": 2.86, "stable_charges": null, "transition_levels": [{"charges": "+2/-1", "above_valence_band_eV": null, "below_conduction_band_eV": null}, {"charges": "-1/-2", "above_valence_band_eV": 1.69, "below_conduction_band_eV": 1.17}]}, "ground_state": {"method": "r²SCAN+rVV10", "program": "our DFT code", "energy_above_hull_meV_per_atom": 48, "magnetic_order": "none"}, "notes_on_the_results": {"notes": ["VASP then ran HSE06 on five of the defect's structures and on the perfect cell, with the atoms held. Those are the states that were stable in r²SCAN or might become so, and the hybrid hasn't tested any other charge. The valence-band top is the perfect cell's highest level, moved by r²SCAN's step from its k-point to the true top, and the gap of 2.9 eV is HSE06's by our DFT code. These values leave out spin–orbit coupling, which narrows the ground state's gap by 0.05 eV.", "As the Fermi level rises through the gap, the defect's charge seems to go from +2 to −1, then −2. (+2/−1) isn't settled: at a charge of +1, no state was found that holds its electron, but with a calculated band mass of 0.24 free-electron masses that would be bound too tightly for a hydrogen-like model. The charge of +2 may not be stable at all, since the state at a charge of 0 may lie lower. The charge of −1 may not be stable at all, since the state at a charge of +1 may lie lower. (−1/−2) lies 1.69 eV above the valence-band top and 1.17 eV below the conduction-band bottom.", "Counting from the valence-band top, the study from r²SCAN+rVV10's energies, in the same gap, has (+2/−1) unsettled at 0.34 eV; (−1/−2) at 2.11 eV. That study's energy at a charge of −1 isn't plain r²SCAN's, whose self-interaction tends to spread a carrier. The trapped hole's energy is taken from its orbital, as calculated in the same structure without that carrier. Not all of that study's levels are settled.", "At a charge of −2, its 2 nearest Se (at first 2.58 Å away) move by under 0.05 Å on average, and its 2 nearest Te (at first 2.74 Å away) move about 0.15 Å inwards. At a charge of −1, with one unpaired electron and 83% of the atoms' spin on two Te, its 2 nearest Se (at first 2.58 Å away) move about 0.05 Å inwards, and its 2 nearest Te (at first 2.74 Å away) move about 0.25 Å inwards. At a charge of +2, one Te atom nearby moves 3.2 Å, into the empty site, and then has 2 Se at 2.78 to 2.81 Å and 1 Te at 2.93 Å.", "With self-interaction taken out, the study in r²SCAN traps a hole 2.11 eV from the valence-band top, at a charge of −1. Methods can differ by half an eV or more on such a carrier, even on one structure.", "At a charge of +4 at least one starting structure didn't settle, or rearranged the whole cell, and is left out. At a charge of 0 or above, the vacancy's holes can bond the anions around it in many ways. So further starting structures brought those anions together, or moved one towards the empty site. The most promising new structures, if any, were also relaxed in r²SCAN+rVV10, and count where it finds them clearly lower. A still lower one isn't ruled out.", "These further numbers aren't settled. By HSE06's own states, at +3, +2, −1 and −2, (+2/−1) lies 0.56 eV above the valence-band top.", "At a charge of +2 it has in effect become Te on Mg's site beside a vacancy of Te. No barrier to that change was calculated, so a plain vacancy may persist, with other levels. Only the nearest neighbours are listed, so longer bonds may be left out.", "HSE06 often makes so wide a gap too narrow, by a few tenths of an eV or, in the widest, by over 2 eV, so levels may lie further from one edge or both than is given, and one just inside the true gap may be missed."]}, "run_times": {"this_property": ["Our DFT code, r²SCAN single point, 2 runs (8 atoms): 8 s (50 k-points) and 14 s (196 k-points) on 4 vCPUs (AMD EPYC).", "Our DFT code, r²SCAN single point with band energies, 2 runs (8 atoms, 50 k-points): 8 s (bands at 11 k-points) and 14 s (bands at 41 k-points) on 4 vCPUs (AMD EPYC).", "Our DFT code, HSE06 single point with band energies (8 atoms, 50 k-points, bands at 3 k-points): 52 s on 16 vCPUs (AMD EPYC).", "Our DFT code, r²SCAN single point with band energies (8 atoms, 147 k-points, bands at 4 k-points): 11 s on 4 vCPUs (AMD EPYC).", "Our DFT code, r²SCAN DFPT Γ-point phonons, permittivity and Born charges with their ground state (8 atoms, 100 k-points, further k-points of its own for the field's response): 35 s on 16 vCPUs (AMD EPYC).", "pydefect, finite-size charge corrections, 56 runs: 2 to 4 s each on 4 vCPUs, summing to 2.3 min.", "Its runs, timed or not, include those on the perfect crystal, and the semilocal search for the defect's structures."]}}